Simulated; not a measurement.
{"formula": "SrCuGa", "space_group": "P2_13", "property": "relaxed structure and formation energy", "method": {"name": "r²SCAN", "program": "our DFT code", "known_error": "On alloys and other crystals with few anions or none in our tests, it missed measured formation enthalpies by 0.05 eV per atom and volumes by 1.5% on average. Its competing phases and elements may have used any of our builds. Put on one zero, their energies agreed within 0.13 meV per atom in nine of ten, but about one magnetic run in fifty ended in another state."}, "notes": ["A learned potential took the relaxation's first steps, and DFT finished it. No distortion of lower symmetry was looked for, except any that an order of spins or orbitals brings, so the crystal may be unstable against one.", "The hull is built from a list of measured and predicted phases of these elements, in the same method. Most of those were relaxed by a learned potential and then loosely by DFT, which in a few left the potential's cell as it was.", "In our tests the cohesive energies of 22 transition metals missed by 0.4 eV per atom on average, and a compound carries its elements' errors in proportion.", "The states at the Fermi level are averaged over about 0.1 eV.", "The formation energy is relative to fcc Sr (ferromagnetic in r²SCAN, unlike the real metal; the moments lower that metal by about 8 meV per Sr atom), fcc Cu and α-Ga."], "values": {"formation_energy_eV_per_atom": -0.335, "energy_above_hull_meV_per_atom": 18, "cohesive_energy_eV_per_atom": 3.18, "band_gap_eV": 0.0, "states_at_fermi_level_per_eV_per_atom": 0.24, "unenhanced_sommerfeld_coefficient_mJ_per_K2_per_mol_of_atoms": 0.58, "density_g_per_cm3": 5.19, "volume_Å3_per_atom": 23.58, "magnetic_order": "none", "dimensions_of_bonding": 3, "is_polar": false, "nearest_neighbours_Å": {"Cu–Ga": 2.37, "Sr–Cu": 3.12}, "neighbours": {"Sr": "4 Cu (1 at 3.12 and 3 at 3.30 Å), 7 Ga (4 at 3.41 and 3 at 3.66 Å) and 6 Sr at 4.03 Å [3 more Cu at 3.94 Å]", "Cu": "3 Ga at 2.37 Å and 4 Sr (1 at 3.12 and 3 at 3.30 Å)", "Ga": "3 Cu at 2.37 Å and 4 Sr at 3.41 Å"}, "lowest_mixture_of_other_formulas": [{"formula": "SrCu2Ga", "space_group": "R-3m", "share_of_atoms": 0.667, "formation_energy_eV_per_atom": -0.279, "structure_is_from": "the Materials Project"}, {"formula": "Sr8Ga7", "space_group": "P2_13", "share_of_atoms": 0.278, "formation_energy_eV_per_atom": -0.481, "structure_is_from": "the Materials Project"}, {"formula": "SrGa2", "space_group": "P6/mmm", "share_of_atoms": 0.056, "formation_energy_eV_per_atom": -0.602, "structure_is_from": "the Materials Project"}], "energy_above_that_mixture_meV_per_atom": 18}, "structure": {"cell": {"a": 6.565}, "sites": [["Sr", "4a", 0.1104, 0.1104, 0.1104], ["Cu", "4a", 0.8358, 0.8358, 0.8358], ["Ga", "4a", 0.4101, 0.4101, 0.4101]], "relaxed_in": "r²SCAN", "before_relaxation": {"source": "a calculated one from the Alexandria database", "space_group": "P2_13", "cell": {"a": 6.632}, "sites": [["Sr", "4a", 0.1095, 0.1095, 0.1095], ["Cu", "4a", 0.833, 0.833, 0.833], ["Ga", "4a", 0.4118, 0.4118, 0.4118]]}}, "notes_on_the_results": {"notes": ["An estimate puts this formula's other structure higher. It rests on a stored DFT result in VASP's r²SCAN, shifted by a fit to the scale of our DFT code's r²SCAN. Only the shift depends on a structure that a learned potential relaxed. The nearest is in space group Amm2, and is estimated to lie about 120 meV per atom higher.", "The relaxed crystal is itself among the listed phases, one from Alexandria.", "No lower state came from starting with parallel spins.", "Its electrons could fill whole bands, but these overlap the next by at least 0.83 eV."]}, "run_times": {"relaxation_and_ground_state": ["The learned potential PET-MAD, first guess at the structure, which DFT may not use (12 atoms): 12 s on 4 vCPUs (AMD EPYC).", "Our DFT code, r²SCAN single point, 4 runs (12 atoms): from 9 s (108 k-points, light settings) to 25 s (432 k-points) on 4 vCPUs (Intel Xeon), summing to 63 s.", "Our DFT code, r²SCAN single point (12 atoms, 108 k-points, spin-polarised, light settings): 7 s on 16 vCPUs (AMD EPYC).", "Our DFT code, r²SCAN relaxation (12 atoms, 128 k-points, 5 steps): 42 s on 4 vCPUs (Intel Xeon Platinum 8488C).", "Our DFT code, r²SCAN single point with band energies (12 atoms, 250 k-points, bands at 58 k-points): 18 s on 16 vCPUs (AMD EPYC).", "Together these used 14 vCPU-minutes."]}}